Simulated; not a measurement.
{"reaction": "[Hf(OH)₄(H₂O)₂] + H₃P₂O₇⁻ + H⁺ ⇌ [Hf(H₂P₂O₇)(OH)₂(H₂O)₄]", "what": "Exchange of hydroxide, oxide or water for H₃P₂O₇⁻, and a proton, to give Hf(IV) with 1 × pyrophosphate, at a net charge of 0", "ligand": {"name": "pyrophosphate", "as_a_neutral_molecule": "H₄P₂O₇", "SMILES_without_its_movable_protons,_and_with_its_donors_numbered": "[O-:1]P([O-:2])(=[O:3])OP([O-:4])([O-:5])=[O:6]"}, "about": "An equilibrium in water at 25 °C and infinite dilution, of the sort that decides what wet etches, cleans and polishes dissolve and keep in solution. A complex here has one central atom, and is given in its lowest form found, with whatever number of bound waters that has. Ions and ligands are crossed to fill series, so many of these species would really precipitate, polymerise or react further, or form too slowly to be seen, and none of that is considered.", "series": ["Exchange of hydroxide, oxide or water for H₃P₂O₇⁻, and a proton, to give M(IV) with 1 × pyrophosphate, at a net charge of 0", "Exchange of hydroxide, oxide or water for L, with a charge of −1, and a proton, to give Hf(IV) with 1 × L, at a net charge of 0", "Exchange of hydroxide, oxide or water for H₃P₂O₇⁻, and a proton, to give Hf(IV) with n × pyrophosphate, at a net charge of 0", "Exchange of hydroxide, oxide or water for H₃P₂O₇⁻, and a proton, to give Hf(IV) with 1 × pyrophosphate, at a net charge of q"], "method": {"solvent": "There are two models of the water, both inside a continuum. The fuller one gives each solute 12 explicit outer waters, beyond any that are bound to its centre. The other has no outer waters. The continuum has no hydrogen bonds, and hydrates small or highly charged ions too weakly, so without outer waters a reaction that neutralises charge is often too favourable by many powers of ten.", "structures": "The learned potential OrbMol-v2, with a cheap continuum and corrections from DFT, searched the number of bound waters, the donors, the protons' places, the shape and the conformation. The lowest forms were then relaxed in B3LYP-D4 by PySCF, in C-PCM water with SMD's radii, with def2-SVP on H to F, def2-TZVP on heavier atoms (less the main groups' f functions), and diffuse functions on N, chalcogens and halogens. They were ranked by their free energy in ωB97M-V, the main method, less 8 kJ/mol for each bound water, which is our estimate of its gain from outer waters. The lowest was given outer waters, as were any close second and any likely form with one or two more bound waters, which may last only among outer ones. The lowest of those was then taken, by that method and the potential's vibrations, or by DFT's own where those were in doubt. It's used in every method. The model with no outer waters uses the form from which that cluster was begun, which needn't be its own lowest. Except under its clusters, a species is described below as it is with no outer waters.", "outer_waters": "The learned potential searched about 250 arrangements of the outer waters on that form, and B3LYP-D4 relaxed the whole of the likeliest cluster in which the solute keeps its protons and ligands. Its vibrations are from one-sided differences of DFT's forces, less the potential's estimate of their anharmonic error. A solute X has the chemical potential of X(H₂O)₁₂, less that of (H₂O)₁₂ at a twelfth of the liquid's concentration. One minimum so stands for the liquid's many arrangements. Bound waters may come off as it relaxes, which leaves more than 12 outer ones, and those further ones are subtracted at water's own chemical potential. The solute's conformation isn't searched again among the waters, so it may keep an inner hydrogen bond that they would really open. A free ligand, or an ion with only water's ligands, usually has the mean of two or three independent searches. Any CCSD(T) value with outer waters is ωB97M-V's, plus what CCSD(T) changes in the reaction without them, in which each proton is for this counted as H₃O⁺ less H₂O. There is none if a species has another form among the waters.", "free_energies": "All methods share the terms for nuclear motion: a rigid rotor with B3LYP-D4's unscaled harmonic vibrations, from differences of its forces, with Grimme's free-rotor entropy for modes under about 100 cm⁻¹. Small imaginary wavenumbers, which waters' nearly free turns often give, count as real. The terms include the spin's multiplicity and the symmetry number, which for a complex and its clusters is that of its donors on the nearest ideal polyhedron, halved if it's chiral and its ligand isn't. A linear complex has the whole molecule's, if that is larger. Other forms, conformers and orbital degeneracy aren't counted. Solutes are at 1 mol/L, and water is the pure liquid.", "stand_ins": "So it searched again, with a closed-shell element standing in for the centre, for the outer waters of [Hf(OH)₄(H₂O)₂], and for the outer waters of [Hf(H₂P₂O₇)(OH)₂(H₂O)₄]. DFT relaxed both results with the real element, and the second was taken if it was clearly lower or a new form.", "open_forms": "Where one of the free ligand's lowest forms was closed by a hydrogen bond from an acidic OH, its open conformers were searched too, and the lowest was also given outer waters, unless it lay far higher.", "energies": "Final energies are single points by PySCF, in the def2-TZVPD basis with density fitting, in SMD's continuum of water at 25 °C, with SMD18's radii for Br and I and at least 2 Å for each metal. Elements past Kr have def2's scalar-relativistic core potentials, and there is no other relativity, no spin–orbit coupling and no counterpoise correction. The second continuum is C-PCM, with 1.2 times the van der Waals radii (1.32 Å for H, and at least 2.4 Å for metals) and no surface tensions. The values in a vacuum are on the same structures. There most ions with two or more negative charges don't bind their last electrons, which only the basis holds in.", "water": "With outer waters, a water molecule's chemical potential is the step from (H₂O)₁₂ to (H₂O)₁₃, by the means of about 16 searches of each. Without them, it's that of one molecule in the continuum, at 55.34 mol/L.", "protons": "With outer waters, the proton's chemical potential is calculated, as the step from (H₂O)₁₂ to H⁺(H₂O)₁₂. Without them it isn't calculated: its hydration free energy is −1112.5 kJ/mol, which Tissandier and colleagues derived from measurements (as given by Kelly, Cramer and Truhlar, J. Phys. Chem. B 111, 408).", "properties": "Charges, spins and Wiberg's bond orders are of ωB97M-V's orbitals in SMD, in intrinsic atomic orbitals that are built on the free atoms' Hartree–Fock orbitals. The frontier levels are that calculation's too, where the lowest empty one is often a diffuse state, and the dipole is about the centre of mass.", "tests": "Of 464 species that were searched again with twice the starts, 13 came out over 14 kJ/mol lower with outer waters, which is 2.5 powers of ten in a constant, and 13 as much higher. The largest fall was 25 kJ/mol. Of 925 searches of outer waters on ions that had several, 1 ended over 25 kJ/mol above their middle one, or the lower of two. Such a stray is left out, but wouldn't be noticed in a complex with a ligand, which nearly always has only one. In 189 reactions with no outer waters, ωB97M-V/def2-QZVPPD was 2.9 kJ/mol from the main method on average (4.2% of their free energies' mean size). In 189 reactions with no outer waters, ωB97M-V by Psi4 was 0.9 kJ/mol from the main method on average (1.3% of their free energies' mean size).", "runs": "The runs below include those on rival forms, whose warnings needn't apply to the forms that are used."}, "doubts": ["Some of these results are doubtful; see the notes after them."], "results": [{"model": "with 12 outer waters", "equation": "[Hf(OH)₄(H₂O)₂] + H₃P₂O₇⁻ + H⁺ ⇌ [Hf(H₂P₂O₇)(OH)₂(H₂O)₄]", "known_error": "We found too few measured constants of this sort to check it. As a rough guide, this is the check of our binding constants. Against 553 binding constants that were measured, or follow from measured constants, ωB97M-V's values with 12 outer waters were 2.5 powers of ten off on average (50% of their mean size), with a mean error of +1.8.", "scatter": "Independent searches of one solute's outer waters scatter by about 6 kJ/mol, which here is a standard deviation of about 1.3 in the value.", "log₁₀ K of exchange": {"ωB97M-V": 13.2, "PBE0-D3(BJ)": 10.3, "r²SCAN-D4": 9.7}, "agreement": "The 3 methods agree in sign, and span 3.5, or 27% of ωB97M-V's value. They share the structures and the model of the water, whose errors aren't in that spread."}, {"model": "with no outer waters", "equation": "[Hf(OH)₄(H₂O)₂] + H₃P₂O₇⁻ + H⁺ ⇌ [Hf(H₂P₂O₇)(OH)₂(H₂O)₄]", "known_error": "We found too few measured constants of this sort to check it. As a rough guide, this is the check of our binding constants. Against 553 binding constants that were measured, or follow from measured constants, ωB97M-V's values with no outer waters were 9.3 powers of ten off on average (185% of their mean size), with a mean error of +9.3.", "log₁₀ K of exchange": {"ωB97M-V": 15.7, "PBE0-D3(BJ)": 18.5, "r²SCAN-D4": 18.0, "LC-ωPBE-D3(BJ)": 18.5}, "agreement": "The 4 methods agree in sign, and span 2.8, or 18% of ωB97M-V's value. They share the structures and the model of the water, whose errors aren't in that spread.", "in_another_continuum": {"ωB97M-V in C-PCM": 17.0}}], "free_energy's_parts_kJ_per_mol": {"ωB97M-V energy in a vacuum": -1633.7, "ωB97M-V SMD solvation": 304.1, "the protons' cited hydration": 1112.5, "B3LYP-D4 nuclear motion, with spin and symmetry": 127.7, "total with no outer waters": -89.4, "ωB97M-V change to the model with outer waters": 14.1, "total with 12 outer waters": -75.4}, "species": [{"species": "[Hf(OH)₄(H₂O)₂]", "spin": "singlet", "coordination_number": 6, "shape": "distorted octahedral", "opposite_each_other": ["H₂O and OH", "H₂O and OH", "OH and OH"], "bonds_to_the_centre": [{"donor": "OH", "B3LYP-D4_lengths_Å": [2.021, 2.024, 2.038, 2.04], "ωB97M-V_bond_orders": [0.82, 0.81, 0.76, 0.76]}, {"donor": "H₂O", "B3LYP-D4_lengths_Å": [2.356, 2.368], "ωB97M-V_bond_orders": [0.29, 0.28]}], "ωB97M-V_charges_e": {"Hf": 1.69, "H₂O, on average": 0.17, "OH, on average": -0.51}, "most_positive_proton": {"on": "O", "ωB97M-V_charge_e": 0.435, "B3LYP-D4_bond_length_Å": 0.971}, "ωB97M-V_levels_eV": {"highest filled": -10.552, "lowest empty": 0.599}, "ωB97M-V_dipole_D": 15.72, "ωB97M-V_SMD_solvation_energy_kJ_per_mol": -217.2, "B3LYP-D4_zero_point_energy_kJ_per_mol": 253.5, "symmetry_number": 2, "searched": {"relaxations by the learned potential": 264, "constitutions ranked by DFT": 9, "forms that DFT began to relax": 6}, "other_forms": [{"form": "[Hf(OH)₄(H₂O)]", "spin": "singlet", "shape": "trigonal bipyramidal", "donors": {"OH": 4, "H₂O": 1}, "free_energy_above_it_with_no_outer_waters_kJ_per_mol": {"ωB97M-V": 10.7, "PBE0-D3(BJ)": 4.7, "r²SCAN-D4": 11.2, "LC-ωPBE-D3(BJ)": 7.1}}], "its_clusters_with_outer_waters": [{"hydrogen_bonds_given_to_the_outer_waters": 7, "hydrogen_bonds_taken_from_them": 5, "ωB97M-V_charge_on_them_e": 0.03, "B3LYP-D4_bonds_to_the_centre_Å": {"OH": [1.998, 2.036, 2.067, 2.097], "H₂O": [2.283, 2.369]}, "ωB97M-V_chemical_potential_less_that_with_no_outer_waters_kJ_per_mol": -18.2}, {"hydrogen_bonds_given_to_the_outer_waters": 8, "hydrogen_bonds_taken_from_them": 5, "ωB97M-V_charge_on_them_e": 0.0, "B3LYP-D4_bonds_to_the_centre_Å": {"OH": [2.013, 2.021, 2.071, 2.114], "H₂O": [2.293, 2.334]}, "ωB97M-V_chemical_potential_less_that_with_no_outer_waters_kJ_per_mol": -17.4}, {"hydrogen_bonds_given_to_the_outer_waters": 6, "hydrogen_bonds_taken_from_them": 4, "ωB97M-V_charge_on_them_e": 0.13, "B3LYP-D4_bonds_to_the_centre_Å": {"OH": [2.0, 2.057, 2.061, 2.087], "H₂O": [2.28, 2.326]}, "ωB97M-V_chemical_potential_less_that_with_no_outer_waters_kJ_per_mol": -18.5}]}, {"species": "H₃P₂O₇⁻", "spin": "singlet", "the_ligands'_movable_protons_are_on": {"phosphoryl O": 3}, "most_positive_proton": {"on": "O", "ωB97M-V_charge_e": 0.448, "B3LYP-D4_bond_length_Å": 0.974}, "ωB97M-V_most_negative_donor's_charge_e": -1.12, "ωB97M-V_levels_eV": {"highest filled": -10.5, "lowest empty": 0.755}, "ωB97M-V_dipole_D": 11.35, "ωB97M-V_SMD_solvation_energy_kJ_per_mol": -325.2, "B3LYP-D4_zero_point_energy_kJ_per_mol": 161.7, "symmetry_number": 1, "searched": {"relaxations by the learned potential": 440, "constitutions ranked by DFT": 2, "forms that DFT began to relax": 5}, "other_forms": [{"form": "H₃P₂O₇⁻", "spin": "singlet", "the_ligands'_movable_protons_are_on": {"phosphoryl O": 3}, "conformation": "closed by a hydrogen bond from an acidic OH to another of its oxygens", "free_energy_above_it_with_no_outer_waters_kJ_per_mol": {"ωB97M-V": -11.1, "PBE0-D3(BJ)": -15.2, "r²SCAN-D4": -14.3, "LC-ωPBE-D3(BJ)": -12.9}}], "forms_compared_with_outer_waters": {"about": "Each is from its own search, and as DFT left it. Their free energies are by ωB97M-V and the learned potential's vibrations, and are unsure by about 10 kJ/mol. ", "forms": [{"form": "H₃P₂O₇⁻", "spin": "singlet", "the_ligands'_movable_protons_are_on": {"phosphoryl O": 3}, "free_energy_kJ_per_mol": 0}, {"form": "H₃P₂O₇⁻", "spin": "singlet", "the_ligands'_movable_protons_are_on": {"phosphoryl O": 3}, "conformation": "closed by a hydrogen bond from an acidic OH to another of its oxygens", "free_energy_kJ_per_mol": 3}]}, "its_clusters_with_outer_waters": [{"hydrogen_bonds_given_to_the_outer_waters": 3, "hydrogen_bonds_taken_from_them": 9, "ωB97M-V_charge_on_them_e": -0.02, "ωB97M-V_chemical_potential_less_that_with_no_outer_waters_kJ_per_mol": -65.3}, {"hydrogen_bonds_given_to_the_outer_waters": 3, "hydrogen_bonds_taken_from_them": 8, "ωB97M-V_charge_on_them_e": -0.05, "ωB97M-V_chemical_potential_less_that_with_no_outer_waters_kJ_per_mol": -50.3}, {"hydrogen_bonds_given_to_the_outer_waters": 3, "hydrogen_bonds_taken_from_them": 8, "ωB97M-V_charge_on_them_e": 0.0, "ωB97M-V_chemical_potential_less_that_with_no_outer_waters_kJ_per_mol": -60.3}]}, {"species": "[Hf(H₂P₂O₇)(OH)₂(H₂O)₄]", "spin": "singlet", "coordination_number": 7, "shape": "capped trigonal prismatic", "opposite_each_other": ["H₂O and OH", "OH and phosphoryl O of H₂P₂O₇"], "bonds_to_the_centre": [{"donor": "phosphoryl O of H₂P₂O₇", "B3LYP-D4_lengths_Å": [2.163], "ωB97M-V_bond_orders": [0.48]}, {"donor": "OH", "B3LYP-D4_lengths_Å": [2.012, 2.022], "ωB97M-V_bond_orders": [0.84, 0.81]}, {"donor": "H₂O", "B3LYP-D4_lengths_Å": [2.239, 2.271, 2.285, 2.312], "ωB97M-V_bond_orders": [0.4, 0.36, 0.37, 0.34]}], "ωB97M-V_charges_e": {"Hf": 1.75, "H₂P₂O₇": -1.38, "H₂O, on average": 0.15, "OH, on average": -0.48}, "the_ligands'_movable_protons_are_on": {"phosphoryl O": 2}, "most_positive_proton": {"on": "O", "ωB97M-V_charge_e": 0.441, "B3LYP-D4_bond_length_Å": 0.972}, "ωB97M-V_levels_eV": {"highest filled": -10.727, "lowest empty": 0.579}, "ωB97M-V_dipole_D": 11.2, "ωB97M-V_SMD_solvation_energy_kJ_per_mol": -238.4, "B3LYP-D4_zero_point_energy_kJ_per_mol": 467.3, "symmetry_number": 0.5, "searched": {"relaxations by the learned potential": 264, "constitutions ranked by DFT": 32, "forms that DFT began to relax": 9}, "other_forms": [{"form": "[Hf(H₂P₂O₇)(OH)₂(H₂O)₃]", "spin": "singlet", "shape": "pentagonal bipyramidal", "donors": {"phosphoryl O of H₂P₂O₇": 2, "H₂O": 3, "OH": 2}, "the_ligands'_movable_protons_are_on": {"phosphoryl O": 2}, "free_energy_above_it_with_no_outer_waters_kJ_per_mol": {"ωB97M-V": -11.5, "PBE0-D3(BJ)": -5.7, "r²SCAN-D4": -3.3, "LC-ωPBE-D3(BJ)": -13.4}}, {"form": "[Hf(HP₂O₇)(OH)(H₂O)₃]", "spin": "singlet", "shape": "pentagonal bipyramidal", "donors": {"phosphoryl O of HP₂O₇": 3, "H₂O": 3, "OH": 1}, "the_ligands'_movable_protons_are_on": {"phosphoryl O": 1}, "free_energy_above_it_with_no_outer_waters_kJ_per_mol": {"ωB97M-V": -18.3, "PBE0-D3(BJ)": -12.1, "r²SCAN-D4": -5.8, "LC-ωPBE-D3(BJ)": -23.3}}], "B3LYP-D4_harmonic_wavenumbers_cm⁻¹": "33 42 55 77 101 113 114 134 145 153 156 168 175 186 198 206 211 229 237 243 255 267 278 288 294 301 310 320 332 340 355 363 388 408 424 442 463 474 478 484 518 526 558 564 576 617 652 686 694 721 845 870 880 900 918 960 988 1009 1070 1098 1173 1201 1563 1603 1618 1634 3004 3039 3256 3740 3743 3751 3798 3806 3808 3818 3831 3844", "B3LYP-D4_atoms_Å": "Hf 0.000 0.000 0.000; O 2.765 -3.206 -0.501; P 1.682 -4.140 -0.062; O 2.177 -5.651 -0.020; O 0.372 -4.118 -0.780; O 1.416 -3.873 1.533; P 0.891 -2.550 2.255; O 0.071 -1.762 1.253; O 1.991 -1.772 2.894; O -0.069 -3.243 3.316; O -0.593 -1.725 -1.298; O -1.426 0.697 -1.681; O 1.312 0.586 1.776; O 2.019 -0.711 -0.758; O -1.573 0.558 1.123; O 0.700 1.781 -0.654; H 2.024 1.229 1.634; H -0.643 -1.619 -2.261; H 2.333 -1.661 -0.658; H -1.660 0.271 2.043; H 1.579 2.131 -0.457; H -1.494 1.664 -1.749; H 1.706 -0.180 2.275; H 3.071 -5.775 0.345; H -0.363 -2.654 4.033; H 2.783 -0.140 -0.585; H -0.232 -2.647 -1.108; H -2.335 0.355 -1.680", "forms_compared_with_outer_waters": {"about": "Each is from its own search, and as DFT left it. Their free energies are by ωB97M-V and the learned potential's vibrations, and are unsure by about 10 kJ/mol. ", "forms": [{"form": "[Hf(H₂P₂O₇)(OH)₂(H₂O)₄]", "spin": "singlet", "shape": "pentagonal bipyramidal", "donors": {"phosphoryl O of H₂P₂O₇": 1, "H₂O": 4, "OH": 2}, "the_ligands'_movable_protons_are_on": {"phosphoryl O": 2}, "free_energy_kJ_per_mol": 0}, {"form": "[Hf(HP₂O₇)(OH)(H₂O)₃]", "spin": "singlet", "shape": "pentagonal bipyramidal", "donors": {"phosphoryl O of HP₂O₇": 3, "H₂O": 3, "OH": 1}, "the_ligands'_movable_protons_are_on": {"phosphoryl O": 1}, "free_energy_kJ_per_mol": 12}, {"form": "[Hf(H₂P₂O₇)(OH)₂(H₂O)₃]", "spin": "singlet", "shape": "pentagonal bipyramidal", "donors": {"phosphoryl O of H₂P₂O₇": 2, "H₂O": 3, "OH": 2}, "the_ligands'_movable_protons_are_on": {"phosphoryl O": 2}, "free_energy_kJ_per_mol": 34}, {"form": "[Hf(H₂P₂O₇)(OH)₂(H₂O)₄]", "spin": "singlet", "shape": "square antiprismatic", "donors": {"phosphoryl O of H₂P₂O₇": 2, "H₂O": 4, "OH": 2}, "the_ligands'_movable_protons_are_on": {"phosphoryl O": 2}, "free_energy_kJ_per_mol": 38}]}, "its_clusters_with_outer_waters": [{"hydrogen_bonds_given_to_the_outer_waters": 6, "hydrogen_bonds_taken_from_them": 6, "ωB97M-V_charge_on_them_e": 0.2, "B3LYP-D4_bonds_to_the_centre_Å": {"phosphoryl O of H₂P₂O₇": [2.149], "OH": [2.057, 2.061], "H₂O": [2.203, 2.225, 2.267, 2.3]}, "ωB97M-V_chemical_potential_less_that_with_no_outer_waters_kJ_per_mol": -55.5}], "the_first_cluster's_B3LYP-D4_atoms_Å": "Hf 0.000 0.000 0.000; O 2.823 -2.913 -1.143; P 1.932 -3.967 -0.524; O 2.636 -5.371 -0.526; O 0.540 -4.077 -1.048; O 1.897 -3.624 1.074; P 0.903 -2.756 1.971; O 0.071 -1.868 1.060; O 1.701 -1.989 2.981; O 0.001 -3.866 2.605; O -0.533 -1.608 -1.442; O -1.133 0.855 -1.810; O 1.137 0.471 1.904; O 2.005 -0.458 -0.790; O -1.770 0.292 1.006; O 0.577 1.961 -0.264; H 2.017 0.925 1.790; H -0.493 -1.467 -2.434; H 2.333 -1.390 -0.933; H -2.039 1.194 1.234; H 1.142 2.400 0.386; H -1.136 1.824 -1.763; H 1.338 -0.331 2.447; H 3.591 -5.366 -0.166; H -0.731 -3.522 3.243; H 2.769 0.164 -0.874; H -0.187 -2.523 -1.265; H -2.086 0.568 -1.781; O 5.028 -5.233 0.485; H 5.725 -5.620 -0.066; H 5.190 -4.250 0.467; O -0.328 -1.320 -4.062; H 0.456 -0.715 -4.177; H -1.079 -0.842 -4.444; O -3.549 -0.101 -1.145; H -3.118 -0.041 -0.262; H -4.297 0.513 -1.106; O 1.899 0.183 -4.283; H 1.917 0.937 -3.653; H 2.563 -0.471 -3.960; O 5.174 -2.534 0.258; H 4.886 -2.037 1.063; H 4.362 -2.581 -0.296; O -1.858 -3.008 4.132; H -2.377 -2.379 3.556; H -1.502 -2.468 4.855; O 3.959 1.377 -1.104; H 4.765 1.128 -1.579; H 3.397 1.893 -1.735; O 1.923 2.387 -2.542; H 1.776 3.284 -2.877; H 1.345 2.288 -1.732; O 3.593 -1.889 -3.572; H 3.318 -2.323 -2.731; H 4.531 -1.681 -3.449; O -3.228 -1.463 2.435; H -2.678 -0.808 1.927; H -3.953 -0.947 2.818; O 3.595 1.483 1.590; H 3.861 2.313 2.012; H 3.812 1.571 0.631; O 4.289 -1.126 2.454; H 3.390 -1.474 2.654; H 4.131 -0.197 2.184"}], "notes_on_the_results": {"doubts": ["H₃P₂O₇⁻: Other clusters with outer waters were dropped as DFT relaxed them (in 5 attempts, a hydroxide or hydronium ion split off), so any that lasted may be untypical."]}, "run_times": ["a search by a learned potential (OrbMol-v2, with a cheap continuum), with single points by B3LYP-D4 in C-PCM water in PySCF, 2 runs (3 to 18 atoms): 18 to 164 s each on 8 vCPUs (AMD EPYC).", "relaxation of the likeliest forms by B3LYP-D4 in C-PCM water, in PySCF, 4 runs (12 to 18 atoms): 63 to 314 s each on 8 vCPUs (AMD EPYC).", "a search by a learned potential (OrbMol-v2, with a cheap continuum), with single points and forces by B3LYP-D4 in C-PCM water in PySCF (21 atoms): 214 s on 8 vCPUs (AMD EPYC).", "relaxation of the likeliest forms by B3LYP-D4 in C-PCM water, in PySCF (3 atoms): 17 s on 4 vCPUs (AMD EPYC).", "vibrations by B3LYP-D4 in C-PCM water, in PySCF, 2 runs (3 to 12 atoms): 5 to 464 s each on 4 vCPUs (AMD EPYC).", "def2-TZVPD single points in PySCF, in four functionals in SMD water, and in ωB97M-V also in C-PCM and a vacuum, 9 runs (3 to 15 atoms): 11 to 368 s each on 4 vCPUs (AMD EPYC, Intel Xeon).", "vibrations by B3LYP-D4 in C-PCM water, in PySCF, 5 runs (12 to 25 atoms): 103 to 1,670 s each on 16 vCPUs (AMD EPYC).", "a search for forms with more bound waters by a learned potential (OrbMol-v2, with a cheap continuum), with single points by B3LYP-D4 in C-PCM water in PySCF, 2 runs (21 to 28 atoms): 96 to 115 s each on 8 vCPUs (AMD EPYC).", "a search of outer waters by a learned potential (OrbMol-v2, with a cheap continuum), 13 runs (48 to 64 atoms): 508 to 1,720 s each on 32 vCPUs (AMD EPYC, Intel Xeon).", "relaxation with outer waters by B3LYP-D4 in C-PCM water, in PySCF, 12 runs (48 to 51 atoms): 537 to 1,752 s each on 16 vCPUs (AMD EPYC, Intel Xeon).", "a search of outer waters by a learned potential (OrbMol-v2, with a cheap continuum), with a closed-shell stand-in for the centre, 7 runs (51 to 64 atoms): 645 to 1,964 s each on 32 vCPUs (AMD EPYC, Intel Xeon).", "vibrations with outer waters by B3LYP-D4 in C-PCM water, in PySCF, 17 runs (48 to 64 atoms): 1,272 to 5,052 s each on 32 vCPUs (AMD EPYC, Intel Xeon).", "def2-TZVPD single points in PySCF, in three functionals in SMD water, 9 runs (48 to 51 atoms): 755 to 1,238 s each on 16 vCPUs (AMD EPYC, Intel Xeon).", "a search by a learned potential (OrbMol-v2, with a cheap continuum), with single points by B3LYP-D4 in C-PCM water in PySCF (12 atoms): 96 s on 16 vCPUs (AMD EPYC).", "a search by a learned potential (OrbMol-v2, with a cheap continuum), with single points and forces by B3LYP-D4 in C-PCM water in PySCF, 2 runs (12 to 31 atoms): 86 to 851 s each on 16 vCPUs (AMD EPYC).", "relaxation of the likeliest forms by B3LYP-D4 in C-PCM water, in PySCF (31 atoms): 1,398 s on 16 vCPUs (Intel Xeon).", "def2-TZVPD single points in PySCF, in four functionals in SMD water, and in ωB97M-V also in C-PCM and a vacuum, 4 runs (22 to 31 atoms): 751 to 1,286 s each on 8 vCPUs (AMD EPYC).", "vibrations by B3LYP-D4 in C-PCM water, in PySCF (28 atoms): 1,168 s on 32 vCPUs (Intel Xeon).", "relaxation with outer waters by B3LYP-D4 in C-PCM water, in PySCF, 8 runs (58 to 64 atoms): 829 to 2,970 s each on 32 vCPUs (AMD EPYC, Intel Xeon).", "def2-TZVPD single points in PySCF, in three functionals in SMD water, 4 runs (58 to 64 atoms): 1,154 to 1,440 s each on 32 vCPUs (AMD EPYC)."]}